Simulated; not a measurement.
{"formula": "Al2Ti5N3", "space_group": "R-3m", "property": "surface energy and work function", "of": {"face": "(0 0 0 1)", "terminations": ["Ti, with N at 1.14 Å and Ti at 2.39 Å beneath it as cut", "Al, with Ti at 2.24 Å, N at 3.41 Å and Ti at 4.57 Å beneath it as cut"]}, "method": {"name": "r²SCAN on a slab", "program": "dft", "known_error": "In our r²SCAN tests, work functions were 0.2 eV too low on average and up to 0.7 (37 faces of 16 crystals), and five elements' mean surface energies within 21% of measurement; compounds' are untested."}, "notes": ["The surface stress is rough: in our test on one face of a metal, it went from 0.8 to 1.9 N/m with the mesh and the thickness.", "The cut breaks 39.0 Al–Ti (2.81 Å) bonds per nm², for the two new faces together.", "The slab's two sides differ, so its energy and stress are their means, and any pair of numbers is in the order of the terminations.", "The slab is bare and stoichiometric. A learned potential (PET-OMat) chose its cut and starting positions, from which r²SCAN relaxed it, with its middle held. A reconstruction may have been missed, and no other thickness was tried."], "structure": {"cell": {"a": 2.98, "c": 48.135}, "sites": [["Al", "6c", 0, 0, 0.0959], ["Ti", "3a", 0, 0, 0], ["Ti", "6c", 0, 0, 0.1909], ["Ti", "6c", 0, 0, 0.2837], ["N", "3b", 0, 0, 0.5], ["N", "6c", 0, 0, 0.3592]], "relaxed_in": "r²SCAN", "starting_structure": "a calculated one, made by putting other elements into a structure from the Materials Project or the Crystallography Open Database and relaxing it with the learned potential PET-OMat", "slab": {"atoms": 10, "thickness_A": 16.0, "surface_cell": {"a": 2.98, "b": 2.98, "gamma": 120.0}}}, "values": {"mean_surface_energy_J_per_m2": 2.44, "work_function_eV": [4.81, 4.01], "mean_tensile_surface_stress_averaged_over_directions_N_per_m": 1.2, "outer_atoms_move_out_from_slab_middle_A": [{"Ti": -0.04}, {"Al": -0.01}]}, "ground_state": {"method": "r²SCAN", "program": "dft", "energy_above_hull_meV_per_atom": 9, "magnetic_order": "none"}, "notes_on_the_results": {"notes": ["Another cut of this face gives 2.37 J/m², as the mean of its two sides."]}, "run_times": {"this_property": ["The learned potential PET-OMat, first guess at the structure, which DFT may not use (10 atoms): 8 s on 4 vCPUs (AMD EPYC).", "The learned potential PET-OMat, screening and relaxations of candidate slabs, 3 runs (at most 112 atoms): from 42 s (1 face) to 5.3 min (14 faces) on 16 vCPUs (AMD EPYC), summing to 8.7 min.", "r²SCAN relaxation in a fixed cell, 2 runs (40 atoms, 39 k-points, cell with vacuum, 5 steps): 4 to 6 s each on one H100 GPU.", "r²SCAN relaxation in a fixed cell, 2 runs (10 atoms, 169 k-points, cell with vacuum): 8 s (4 steps) and 10 s (5 steps) on 16 vCPUs (AMD EPYC).", "r²SCAN single point, 5 runs: from 20 s (10 atoms, 361 k-points, cell with vacuum) to 12 min (40 atoms, 76 k-points, cell with vacuum) on 4 vCPUs, summing to 20 min.", "r²SCAN single point (10 atoms, 1,976 k-points): 33 s on 16 vCPUs (AMD EPYC).", "r²SCAN single point (10 atoms, 1,805 k-points): 30 s on 4 vCPUs (AMD EPYC 9R45).", "Together these used 3.9 vCPU-hours and 10 s of an H100.", "These runs were for 4 cuts of its faces together."]}}